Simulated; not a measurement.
{"formula": "C11H14N4O9", "space_group": "P2_1", "property": "relaxed structure and formation energy", "method": {"name": "r²SCAN+rVV10", "program": "dft", "known_error": "On molecular and organic crystals with hydrogen in our tests, none with a Hubbard U, it put 14 formation energies 0.1 eV per atom below their measured enthalpies, and made volumes 5% too small, on average. Its competing phases and elements may have used any of our builds. Put on one zero, their energies agreed within 0.13 meV per atom in nine of ten, but about one magnetic run in fifty ended in another state."}, "notes": ["The hull is built from a list of measured and predicted phases of these elements, in the same method. Most of those were relaxed by a learned potential and then loosely by DFT, which in a few left the potential's cell as it was.", "The formation energy leaves out zero-point energy, which matters with so much hydrogen, and in our tests those of compounds rich in N–H bonds lay 0.06 to 0.19 eV per atom below their measured enthalpies.", "The cohesive energy is relative to free atoms, and not to free molecules.", "An organic compound can lie far above the hull and still keep, since its bonds change only over high barriers.", "The groups are judged by their atoms' distances, and leave out bonds to metals.", "A label such as C1 counts that element's sites, in the structure's order.", "The formation energy is relative to graphite, H₂ molecules, O₂ molecules and N₂ molecules.", "Our list of phases has no other structure of this formula, so none was compared.", "In a crystal of molecules, the gap in r²SCAN+rVV10 was typically 35 to 45% narrower than by G₀W₀ in our tests."], "caution": "Some of these results are doubtful; see the notes after them.", "structure": {"cell": {"a": 9.526, "b": 6.018, "c": 12.793, "beta": 110.65}, "sites": [["C", "2a", 0.0666, 0, 0.3057], ["C", "2a", 0.1237, 0.2053, 0.4858], ["C", "2a", 0.1861, 0.0482, 0.419], ["C", "2a", 0.207, 0.2309, 0.9436], ["C", "2a", 0.2261, 0.3122, 0.0482], ["C", "2a", 0.2464, 0.8356, 0.4878], ["C", "2a", 0.2765, 0.0334, 0.9331], ["C", "2a", 0.3252, 0.6862, 0.4311], ["C", "2a", 0.3229, 0.2095, 0.1518], ["C", "2a", 0.3662, 0.9184, 0.0267], ["C", "2a", 0.3911, 0.0049, 0.1311], ["H", "2a", -0.0321, 0.9228, 0.3154], ["H", "2a", 0.0497, 0.115, 0.5195], ["H", "2a", 0.032, 0.1566, 0.2609], ["H", "2a", 0.0591, 0.3353, 0.4303], ["H", "2a", 0.1063, 0.8907, 0.2541], ["H", "2a", 0.135, 0.318, 0.8705], ["H", "2a", 0.211, 0.285, 0.5554], ["H", "2a", 0.1549, 0.7448, 0.5009], ["H", "2a", 0.2821, 0.127, 0.4058], ["H", "2a", 0.2779, 0.4695, 0.3097], ["H", "2a", 0.3011, -0.0275, 0.6462], ["H", "2a", 0.4147, 0.7661, 0.6432], ["H", "2a", 0.4332, 0.0125, 0.5891], ["H", "2a", 0.4183, 0.7636, 0.0176], ["O", "2a", 0.1155, 0.5522, 0.1362], ["O", "2a", 0.0953, 0.6263, 0.9661], ["O", "2a", 0.1788, 0.0494, 0.7416], ["O", "2a", 0.232, 0.5567, 0.3567], ["O", "2a", 0.3103, 0.7608, 0.8191], ["O", "2a", 0.3473, 0.2825, 0.2478], ["O", "2a", 0.4372, 0.4675, 0.689], ["O", "2a", 0.4606, 0.6975, 0.4532], ["O", "2a", 0.499, 0.1754, 0.793], ["N", "2a", 0.1407, 0.5102, 0.0507], ["N", "2a", 0.2534, 0.9417, 0.8252], ["N", "2a", 0.3556, 0.8998, 0.5987], ["N", "2a", 0.5092, 0.3763, 0.7775]], "relaxed_in": "r²SCAN+rVV10", "before_relaxation": {"source": "a measured one from the Crystallography Open Database", "space_group": "P2_1", "cell": {"a": 9.971, "b": 6.293, "c": 12.648, "beta": 110.5}, "sites": [["C", "2a", 0.0788, 0, 0.2958], ["C", "2a", 0.1023, 0.2152, 0.4669], ["C", "2a", 0.1797, 0.073, 0.4102], ["C", "2a", 0.2078, 0.2597, 0.957], ["C", "2a", 0.2357, 0.3397, 0.0626], ["C", "2a", 0.2524, 0.8858, 0.4885], ["C", "2a", 0.2806, 0.0774, 0.9448], ["C", "2a", 0.3341, 0.7419, 0.4357], ["C", "2a", 0.3418, 0.2582, 0.1647], ["C", "2a", 0.3791, 0.9813, 0.0365], ["C", "2a", 0.4097, 0.0683, 0.1414], ["H", "2a", 0.0008, 0.9224, 0.3051], ["H", "2a", 0.025, 0.1378, 0.4775], ["H", "2a", 0.0422, 0.1214, 0.2486], ["H", "2a", 0.0649, 0.3371, 0.4202], ["H", "2a", 0.1295, 0.9098, 0.2614], ["H", "2a", 0.1417, 0.3252, 0.8945], ["H", "2a", 0.168, 0.2607, 0.5388], ["H", "2a", 0.1798, 0.8027, 0.506], ["H", "2a", 0.2553, 0.1577, 0.3977], ["H", "2a", 0.3018, 0.5202, 0.3467], ["H", "2a", 0.3119, 0.0587, 0.6274], ["H", "2a", 0.3979, 0.8671, 0.6414], ["H", "2a", 0.4241, 0.0466, 0.579], ["H", "2a", 0.4248, 0.8575, 0.0275], ["O", "2a", 0.1045, 0.5215, 0.1511], ["O", "2a", 0.1121, 0.6494, 0.9939], ["O", "2a", 0.1699, 0.0803, 0.7514], ["O", "2a", 0.2539, 0.5942, 0.3735], ["O", "2a", 0.3118, 0.825, 0.8252], ["O", "2a", 0.3722, 0.3399, 0.2606], ["O", "2a", 0.4146, 0.5473, 0.6802], ["O", "2a", 0.4596, 0.7728, 0.4514], ["O", "2a", 0.465, 0.2665, 0.7823], ["N", "2a", 0.1492, 0.5218, 0.0709], ["N", "2a", 0.2515, 0.9879, 0.8335], ["N", "2a", 0.3571, 0.9734, 0.5948], ["N", "2a", 0.4825, 0.4567, 0.7669]]}}, "values": {"formation_energy_eV_per_atom": -0.315, "energy_above_hull_meV_per_atom": 432, "cohesive_energy_eV_per_atom": 4.59, "band_gap_eV": 2.35, "gap_is_direct": true, "least_direct_gap_eV": 2.35, "density_g_per_cm3": 1.68, "volume_Å3_per_atom": 9.03, "magnetic_order": "none", "covalent_groups_of_non_metals_per_formula_unit": {"C5H12NO2": 1, "C6H2N3O7": 1}, "dimensions_of_bonding": 0, "is_polar": true, "nearest_neighbours_Å": {"H–O": 1.01, "H–N": 1.03, "C–H": 1.08, "C–O": 1.22, "O–N": 1.23, "C–C": 1.37}, "neighbours": {"C1 and C2": "3 H at 1.09 Å and 1 C at 1.52 to 1.53 Å", "C3": "1 H at 1.09 Å and 3 C (1 at 1.52, 1 at 1.53 and 1 at 1.54 Å)", "C4 and C10": "1 H at 1.08 Å and 2 C at 1.37 to 1.39 Å (C–C–C 120°)", "C5, C7 and C11": "2 C at 1.37 to 1.46 Å and 1 N at 1.43 to 1.45 Å", "C6": "1 H at 1.09 Å, 1 N at 1.48 Å and 2 C at 1.51 and 1.54 Å", "C8": "2 O at 1.22 and 1.31 Å (126° apart) and 1 C at 1.51 Å", "C9": "1 O at 1.25 Å and 2 C at 1.46 Å", "H1, H2, H3, H4, H5, H6, H7, H8, H9 and H14": "1 C at 1.08 to 1.09 Å", "H10": "1 O at 1.01 Å, facing 1 O at 1.64 Å (O–H···O 168°)", "H11": "1 N at 1.03 Å, facing 1 O at 2.02 Å (N–H···O 168°)", "H12": "1 N at 1.03 Å, facing 1 O at 1.88 Å (N–H···O 154°)", "H13": "1 N at 1.04 Å, facing 1 O at 1.71 Å (N–H···O 169°)", "O1, O2, O3, O5, O7 and O9": "1 N at 1.23 to 1.24 Å", "O4": "1 H at 1.01 Å and 1 C at 1.31 Å", "O6 and O8": "1 C at 1.22 to 1.25 Å", "N1, N2 and N4": "2 O at 1.23 to 1.24 Å (122 to 123° apart) and 1 C at 1.43 to 1.45 Å", "N3": "3 H (2 at 1.03 and 1 at 1.04 Å) and 1 C at 1.48 Å"}, "lowest_mixture_of_other_formulas": [{"formula": "NH4HCO3", "space_group": "Pccn", "share_of_atoms": 0.658, "formation_energy_eV_per_atom": -0.965, "structure_is_from": "the Materials Project"}, {"formula": "C", "share_of_atoms": 0.184}, {"formula": "C3H3O3N3", "space_group": "C2/c", "share_of_atoms": 0.158, "formation_energy_eV_per_atom": -0.711, "structure_is_from": "the Materials Project"}], "energy_above_that_mixture_meV_per_atom": 432}, "measured": ["Measured at an unlisted temperature: a = 9.971 Å, b = 6.293 Å, c = 12.648 Å and β = 110.50° (Acta Crystallographica E, 2004; COD 2204138). The relaxed volume is 7.7% smaller. In the measured cell, the relaxed fractional coordinates put the farthest atom 0.57 Å from its measured place."], "notes_on_the_results": {"notes": ["DFT reaches this structure both by itself and after a learned potential has taken the relaxation's first steps. No distortion of lower symmetry was looked for, except any that an order of spins or orbitals brings, so the crystal may be unstable against one.", "The crystal's relaxation moved far from the starting structure.", "Its volume ends 8% smaller than in the measured structure from which it began. The calculation leaves out thermal and zero-point expansion.", "The strongest bonds, judged by their lengths, form separate C₅H₁₂O₂N and C₆H₂O₇N₃ groups, and the shortest contact between those is H–O at 1.64 Å. Between atoms other than H it is O–O at 2.64 Å.", "No moments survive from a start with parallel spins.", "The band gap is direct, at the zone-boundary point k = (0.5, 0, −0.5). Here k is in the reciprocal axes of the conventional cell."]}, "run_times": {"relaxation_and_ground_state": ["The learned potential PET-MAD, first guess at the structure, which DFT may not use (76 atoms): 48 s on 4 vCPUs (AMD EPYC).", "r²SCAN+rVV10 single point, 2 runs (76 atoms, 12 k-points, spin-polarised): 20 to 29 s each on 16 vCPUs (Intel Xeon).", "r²SCAN+rVV10 relaxation, 4 runs (76 atoms): from 36 s (12 k-points, 2 steps) to 1.8 min (12 k-points, 16 steps) on 16 vCPUs (Intel Xeon), summing to 4.7 min.", "r²SCAN+rVV10 single point with band energies, 2 runs (76 atoms, 12 k-points): 34 s (bands at 18 k-points) and 66 s (bands at 57 k-points) on 16 vCPUs (Intel Xeon).", "Together these used 2.0 vCPU-hours."]}}